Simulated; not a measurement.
{"film": "Ti5Si3", "face": "Ti₅Si₃(0001)", "precursor": "Ti(CH3)2Cp2", "co_reactants": ["SiH3CH3"], "abbreviations": {"CpH": "cyclopentadiene, C5H6", "Cp": "cyclopentadienyl, C5H5"}, "about": "A calculated cycle of thermal atomic layer deposition (ALD), in growth on one face of the film itself, so it says nothing of nucleation on another material. Its values are calculated, and use a measurement only where they say so. The precursor and the process may never have been tried, and volatility wasn't calculated. * marks an adsorbed species, (g) a gas and (s) a solid. Formulas show which atoms are joined, and no multiple bonds.", "caveat": "In rev-vdW-DF2's tests of this slab with Cl, CO and an adatom, a finer k-mesh than the energies' moved an energy of adsorption by up to 0.005 eV (0.2%), and more held layers by 0.08 eV (3.8%), where the percentages are of those energies' mean size. The moments lie in the slab's held underside, and the calculated crystal has none. They vary by a few μB a cell with the method and the k-mesh, at little cost in energy. r²SCAN+rVV10 would make the clean slab a stronger magnet, and 10 meV an atom lower than without spin, but that state isn't used.", "series": ["Thermal ALD on Ti₅Si₃(0001) with SiH3CH3, in which the metal's precursor changes", "Thermal ALD on Ti₅Si₃(0001) from Ti(CH3)2Cp2, in which the co-reactant changes", "Thermal ALD from Ti(CH3)2Cp2 and SiH3CH3, in which the film or its face changes"], "conditions": "Ti(CH3)2Cp2 at 10 Pa for 2 s, then SiH3CH3 at 100 Pa for 10 s, each followed by 5 s in vacuum.", "method": {"slab": "The slab was cut from the crystal at rev-vdW-DF2's lattice (a = 7.444, c = 5.105 Å), and is 7.7 Å thick, with its lowest 53% of atoms held and Si and Ti outermost. In rev-vdW-DF2 it had the lowest surface energy of 13 endings of 3 low-index faces that aren't polar, each in its smallest cell, at chemical potentials midway between those of the film's equilibria with its two neighbouring solids. It's a magnet in rev-vdW-DF2, with up to 0.3 μB on an atom, and the learned potentials that proposed its structures take no spin.", "dft": "Plane-wave PAW DFT in our DFT code. Each adsorbed fragment and each step was calculated alone on a slab about 11 to 14 Å wide. Learned potentials proposed poses and paths, and rev-vdW-DF2 gave the structures and the adsorbates' harmonic vibrations. r²SCAN+rVV10, optB88-vdW and RPBE are single points on those. optB88-vdW is close kin to rev-vdW-DF2, so their agreement shows little. RPBE has no dispersion, and can leave a molecule unbound on those structures, which acts as a false barrier to its landing, so its kinetics means little for bulky precursors. r²SCAN+rVV10 would make this slab a magnet, so for states with a moment it ran without spin, and rev-vdW-DF2's change with spin was added. ", "network": "The steps were listed by rule: the loss of each ligand, the scissions of small fragments, chosen transfers of H and of ligands, and the ways to volatile products. A step outside that list may be faster. A metal complex or silane that any of our cycles doses is taken only in the pose in which it lands, even where a step makes it on the face. Some have a form that is lower by 0.2 to about 2 eV, so such a step can be far too slow. A larger ligand breaks down only by the one or two routes that a rough search with the learned potential PET-MAD found easiest, and takes H in one order. That choice matters: for one Ru precursor, adding other cycles' carbon fragments cut the growth 7 to 600 times, and the precursor's own deposition thousands of times.", "rates": "Harmonic transition-state theory, on the adsorbates' own modes less a saddle's lowest, with those under 50 cm⁻¹ raised to that, and ideal gases with their full entropy. There's no tunnelling, and equivalent paths count once. Diffusion and a molecule's landing in its adsorbed state are assumed to have no barrier. An atom joins or leaves a solid, with no barrier, as a bare adatom. On a flat face a lone one usually lies well above the solid, so the last ligand may leave more easily at a real step or island. A metal atom can also do so with one of the face's O, as at a kink, and in a further run with one halogen. Either can give etching, which may or may not be real. Where DFT's layers of a compound film's own elements, or of Al or Zn, gather into islands, atoms also pass straight between those and the solids, which can speed etching as well as growth, though a step's values are a lone adatom's. Other atoms first have to leave theirs.", "simulation": "Our own mean-field rate equations, with 15 sites a nm² and nothing fitted to measurements, ran from the clean face for up to 100 cycles. Residues can go on building up for thousands, so even a growth that isn't marked as still changing may later fall, or stop. By-products never return, one with a metal, Si or B but no C or H leaves no faster than its vapour pressure in that functional allows (where it isn't also a reactant, and the calculated solids and 100 Pa of O2 can make it up; RPBE's is often many powers of ten above the others', and can give false etching), and the face keeps its structure. In a cycle, residues stay on top and block the face, and a solid that their chemical potentials favour is only noted. The precursor was also run by itself, on the steps that all its cycles on this face share, and once more with its metal's carbides, nitrides, oxides and phosphides free to grow and one atomic layer of the film within reach. Any carbon of its own can also become graphite, with no barrier, in a third such run, and in no other. In those three its own O, and its N except on a nitride, are crowded as its other fragments are. No other solid has a surface of its own, so the model can miss the growth of an oxide that ends a real window. The cycles ended sooner only where they repeated exactly, or were very slow to integrate. Any others are marked as still changing if their deposit varied by over 5% plus 0.005 atoms a nm² in the last 30, unless they swing. A swing's mean can depend on the time steps. The metal and each calculated compound of the film's two elements can grow, with no barrier to nucleation or to mixing, though a bare metal atom reaches a compound only through its pure solid, and one atomic layer of the earlier film can react in each cycle, or in the whole of a reactant's run by itself. Many windows rest on that depth. Si or B that nothing takes up stays adsorbed, so its dose limits itself by assumption. Bare foreign adatoms that are under 1e-20 a site name no solid, unless the face also holds islands of them, or bare carbon chains.", "crowding": "A fragment's binding weakens as in DFT's layers of it, or of one with the same two or more atoms other than H, and steeply beyond the densest, which a small cell can make too sharp for a large ligand. Any other, and NH3, is raised by the layer's spreading pressure times its van der Waals footprint, and if it's volatile by at most its binding. Any attraction in DFT's layers is left out, unless single atoms gather into islands. A gas with a calculated vapour pressure counts as volatile above 1e-4 Pa, a sharp switch that can itself start or stop the growth. Only this cycle's own layers lend their curves, so another cycle on this face may crowd the same fragment differently. A molecule that may lie on top of the layer takes almost no room, so one that evaporates slowly can pile up past a layer. A metal complex's saddle is raised as its reactants are, and any other by the mean of its two sides. There are no hydrogen bonds between unlike species, so NH3 and H2O are hindered too much. In 5678 of our rev-vdW-DF2 calculations of a fragment or a saddle in a layer of another, made after this rule was chosen, the mean rise was 0.52 eV, and 0.80 eV by this rule, whose mean error was 0.50 eV (77% of the rises' mean size). 40% of those layers were of O, CO, Cl or F, and 75% on pure metals. A full layer can jam, since a step's products need their whole size in it, which can give a false lack of growth. Growth can be very sensitive to those sizes: making one residue 7% smaller cut one cycle's a hundredfold, and giving fragments that differ only in H their own sizes, in place of one, moved some onsets by over 200 K, in several functionals alike. The model also assumes that H crowds only H, that bare metal atoms crowd only each other, that a co-reactant's own O, N, halogen, Si, B, Al or Zn species crowd only each other (but for O beside a halide or oxide precursor), and that all the rest crowd each other. In DFT's layers those groups do crowd each other. The assumption stands in for a real layer's defects and for reactions on top of it, so the groups' amounts can add up to more than a real face holds. One further run has a single group. Where a layer was calculated in two cells, and its lone fragment binds more strongly in the wider one than in the narrower, that gain is left out, as is any smaller repulsion."}, "checks_against_measurements": ["This model missed our pass mark against published processes (70% of each outcome right, and temperatures within 50 K, better than guessing their median and 75% in order). So did an earlier version, whose cases guided its changes. It ran at its own doses, on flat faces, and is fitted to no case, but wasn't built blind to any. Growth counted, self-limited or not, at any temperature that the paper tried, unless one foreign solid stayed favoured. The figures are rev-vdW-DF2's. Its new cases are too few for a pass. Of 6 processes that grew the metal, it grew it in 3, but all of those are just old cases with one more dose. In 6 that grew an oxide or a nitride, it grew no metal, but nothing else either. For 7 precursors, its temperatures of decomposition were a mean 219 K from the published ones (42% of the absolute temperature; +162 K with its sign), or 120 K (23%; +40 K) if their carbon can become graphite, against 85 K for guessing their median. Many of the published ones are only upper bounds, and one is disputed. On the old cases, which are no test of the changes, it grew the metal in 19 of the 24 that did (RPBE in 4, and rev-vdW-DF2 in 2 if every adsorbate crowds every other), and wrongly in 3 of the 11 that didn't. It was off by 78 K (16%; +58 K) in 18 lowest reported temperatures of growth, against 47 K for guessing, and by 267 K (50%; +255 K) in 8 of decomposition, or 126 K (24%; +37 K) with graphite, against 86 K. Temperatures outside 50 to 650 °C count as those ends, and without graphite 9 of the 15 precursors didn't decompose below 650 °C. Most of the processes that grew the metal burn the ligands of Ru, Rh or Ir, and none confirms the model's growth from a chloride, or of a silicide or an aluminide.", "The model also missed our pass mark on published processes for Co, Cu, Ni, Pt, W and four nitrides, with no silicide or aluminide among them. They were listed beforehand, but the model was then changed after runs on closely related cycles, and a few weren't calculated. In rev-vdW-DF2 it grew the metal in 13 of 15 that did (7 if every adsorbate crowds every other, and 4 in RPBE), though two of those were only a Cu precursor's own decomposition. The count stayed at 13 until more of nitrogen's steps were added, which made it 14, but that came after these results had been seen, so the gain is no test. It grew the metal in just 2 of 12 more that had been set aside as poorer tests. It grew a conducting nitride in 2 of 10 that did, and only from 450 °C. Of 28 that gave an oxide, another nitride or nothing, it wrongly grew the conductor in 11 (4 with that crowding), and nothing in 14. With O₂ or O₃ as the only co-reactant, all 12 processes of Co, Cu, Ni and W really gave oxides, but it gave the metal in 7. It was off by a mean 122 K (23% of the absolute temperature; +89 K with its sign) in 11 lowest reported temperatures of growth, most of all on the nitrides, against 79 K for guessing their median. In 11 temperatures of decomposition, many only bounds and none on Cu or Ni, it was off by 264 K (51%; +264 K), or 135 K (26%; +84 K) with graphite, against 66 K. Those figures count as 650 °C the 2 that didn't grow below that, and the 7 that didn't decompose (1 with graphite).", "Against the tabulated enthalpies of 26 whole reactions of 12 precursors (halides, carbonyls and RuO₄), for each molecule of precursor, the mean absolute error was 1.57 eV (47% of the mean size) in rev-vdW-DF2, 1.59 (47%) in r²SCAN+rVV10, 1.94 (57%) in optB88-vdW and 1.76 (52%) in RPBE. Every one was too far uphill in every method, so the methods' spread doesn't show this error. VASP repeated three of them in all but RPBE, and was a further 0.05 to 0.36 eV uphill (2% to 13% of the error). In rev-vdW-DF2, 93 differences between them of over 0.3 eV (5.1 on average) were 15% off, and 95% had the right sign. So rev-vdW-DF2 missed our pass mark (0.5 eV and 15%). For 3 that burn two precursors' ligands, the mean absolute error was 5.53 eV (8.9% of the mean size) in rev-vdW-DF2, 4.46 (7.1%) in r²SCAN+rVV10, 5.67 (9.1%) in optB88-vdW and 4.88 (7.8%) in RPBE. So rev-vdW-DF2 missed our pass mark (the same).", "Against 15 barriers of small molecules on Ru, Rh, Ir and NiAl, derived from measurements (three are those of functionals that match molecular beams, one of them RPBE), the mean absolute error was 0.41 eV (46% of the mean size) in rev-vdW-DF2, 0.50 (55%) in r²SCAN+rVV10, 0.35 (39%) in optB88-vdW and 0.16 (18%) in RPBE. On average rev-vdW-DF2 put the 7 from the gas 0.56 eV (77%) too low, the 5 splittings on the surface 0.29 eV (31%) too low and the 3 recombinations 0.28 eV (22%) too high. In rev-vdW-DF2, 29 differences between them of over 0.2 eV (0.87 on average) were 58% off, and 86% had the right sign. So rev-vdW-DF2 missed our pass mark (0.2 eV and 25%, with differences under 50% off and 85% right in sign). RPBE met it. Trends between faces are barely tested. No measured case had a halogen, a precursor or a large ligand, or was on Mo or a silicide.", "Against 9 binding energies of H, O and small molecules on Ru, Rh and Ir, derived from measurements, the mean absolute error was 0.33 eV (29% of the mean size) in rev-vdW-DF2, 0.49 (43%) in r²SCAN+rVV10, 0.33 (29%) in optB88-vdW and 0.29 (25%) in RPBE. In rev-vdW-DF2, all of them were too strong. RPBE's error is mostly that of NH₃ and two alkanes, which it binds too weakly or not at all. In rev-vdW-DF2, 7 differences between them of over 0.2 eV (0.61 on average) were 25% off, and 100% had the right sign. So rev-vdW-DF2 missed our pass mark (0.2 eV and 25%, with differences under 50% off and 85% right in sign). Trends between faces are barely tested. No measured case had a halogen, a precursor or a large ligand, or was on Mo or a compound."], "this_network": {"fragments": 62, "steps": {"with a saddle": 84, "with no saddle on their lowest proposed path": 3, "with an estimated top": 6}, "layers": 12}, "how_steps_are_given": "Each functional's list is the reaction energy and the barrier (electronic, in eV), and log10 of the rate constant per second at 200, 300 and 400 °C. All are for the bare face, and count from reactants that lie apart, so crowding changes them. A rate is the constant times each reactant's coverage, and a landing's is for one site at its dose's pressure. The bonds and the prefactor are rev-vdW-DF2's, and the prefactor goes with the electronic barrier at 300 °C. The lists of fastest steps rank only scissions, chosen transfers and desorption, and not additions or most other reverse steps, which may be faster.", "cycle": {"simulation": "rev-vdW-DF2's at 400 °C", "outcome": "no growth of Ti5Si3, with solid SiC favoured", "route": "A closed route for one unit of film, which doesn't run at any useful rate. It's pieced together from the commonest steps in any of that simulation's cycles, with a preference for taking up a co-reactant and for ordinary by-products.", "net": {"reaction": "5 Ti(CH3)2Cp2(g) + 3 SiH3CH3(g) → Ti5Si3(s) + 10 CpH(g) + 13/2 C2H4(g) + 6 H2(g)", "electronic energy, and free energy at 200, 300 and 400 °C with each gas at 1 bar, in eV": {"rev-vdW-DF2": [10.48, -0.28, -2.32, -4.31], "r²SCAN+rVV10": [12.96, 2.19, 0.16, -1.83], "optB88-vdW": [11.39, 0.62, -1.41, -3.4], "RPBE": [7.13, -3.64, -5.67, -7.66]}, "agreement": "The functionals disagree on the sign at 300 °C, where they differ by up to 5.83 eV, or 244% of its mean size.", "by_other_methods": {"about": "Enthalpy at 298 K, partly from measurement. The gases and the solid's free atoms are in each method, in Gaussians, with rev-vdW-DF2's vibrations. The atoms condense by their elements' measured enthalpies of sublimation (CRC Handbook, 2000), and a compound forms from its elements in rev-vdW-DF2. It has no spin–orbit coupling, whose lowering of a heavy atom would put deposition further downhill. No rate or simulation uses it. Against the tabulated enthalpies of 12 reductions of gaseous halides and oxides by H₂, the mean absolute error was 0.46 eV (20% of the mean size) in ωB97M-V, 0.55 (23%) in ωB97M(2) and 0.35 (15%) in CCSD(T). So ωB97M-V missed our pass mark (0.5 eV and 15%). On the 26 reactions by which the slabs' methods were checked, the mean absolute error was 0.72 eV (21% of the mean size) in ωB97M-V, 0.85 (25%) in ωB97M(2) and 0.32 (9.4%) in CCSD(T). On the 3 that burn ligands, the mean absolute error was 1.68 eV (2.7% of the mean size) in ωB97M-V, 1.68 (2.7%) in ωB97M(2) and 0.32 (2.1%) in CCSD(T) (on the 1 that gave a value). No scored case had Rh or Ir.", "enthalpy_at_25_°C_eV": {"CCSD(T)": 10.08, "ωB97M-V": 7.56, "ωB97M(2)": 10.0}}}, "doses": [{"dose": "Ti(CH3)2Cp2", "sum": "5 Ti(CH3)2Cp2(g) + 3 Si* → Ti5Si3(s) + 10 cyclo[CCCCHCH]* + 5 C2H2* + 50 H*", "steps": [{"step": "Ti(CH3)2Cp2(g) → Ti(CH3)2Cp2*", "times": "5", "rev-vdW-DF2": [-1.81, 0.0, 3.7, 3.7, 3.7], "r²SCAN+rVV10": [-1.92, 0.0, 3.7, 3.7, 3.7], "optB88-vdW": [-1.82, 0.0, 3.7, 3.7, 3.7], "RPBE": [-0.14, 0.0, 0.1, -0.1, -0.2]}, {"step": "Ti(CH3)2Cp2* → Ti(CH2)(CH3)Cp2* + H*", "times": "5", "note": "Its top isn't a converged saddle, but is held where a learned potential's was.", "rev-vdW-DF2": [-1.99, 0.57, 9.0, 9.7, 10.2], "r²SCAN+rVV10": [-1.88, 0.71, 7.5, 8.5, 9.2], "optB88-vdW": [-1.64, 0.69, 7.6, 8.6, 9.3], "RPBE": [-0.64, 1.22, 2.0, 3.9, 5.3], "log10_prefactor": 14.7}, {"step": "Ti(CH2)(CH3)Cp2* → Ti(CH3)Cp2* + CH2*", "times": "5", "rev-vdW-DF2": [-1.8, 1.02, 0.2, 2.4, 3.9], "r²SCAN+rVV10": [-1.89, 0.95, 0.9, 3.0, 4.4], "optB88-vdW": [-1.75, 0.77, 2.9, 4.6, 5.8], "RPBE": [-1.6, 0.31, 7.7, 8.6, 9.2], "bonds_at_the_saddle": "Ti–C 3.02 Å", "log10_prefactor": 11.3}, {"step": "Ti(CH3)Cp2* → TiCp2* + CH3*", "times": "5", "rev-vdW-DF2": [-0.87, 0.62, 7.0, 8.1, 8.9], "r²SCAN+rVV10": [-0.93, 0.71, 6.0, 7.3, 8.2], "optB88-vdW": [-0.86, 0.6, 7.2, 8.3, 9.0], "RPBE": [-0.85, 0.56, 7.5, 8.6, 9.3], "bonds_at_the_saddle": "Ti–C 3.20 Å", "log10_prefactor": 13.5}, {"step": "TiCp2* → Ti(cyclo[CCHCHCHCH])(Cp)* + H*", "times": "5", "rev-vdW-DF2": [-1.16, 0.76, 4.8, 6.2, 7.1], "r²SCAN+rVV10": [-1.19, 0.68, 5.7, 6.9, 7.7], "optB88-vdW": [-1.13, 0.78, 4.6, 6.0, 7.0], "RPBE": [-1.44, 0.55, 7.1, 8.1, 8.8], "bonds_at_the_saddle": "C–H 1.48 Å", "log10_prefactor": 12.9}, {"step": "Ti(cyclo[CCHCHCHCH])(Cp)* → Ti(Cp)* + cyclo[CCHCHCHCH]*", "times": "5", "note": "Its top isn't a converged saddle, but is held where a learned potential's was.", "rev-vdW-DF2": [0.05, 0.7, 6.1, 7.2, 8.0], "r²SCAN+rVV10": [0.02, 0.66, 6.6, 7.6, 8.3], "optB88-vdW": [0.05, 0.69, 6.3, 7.3, 8.1], "RPBE": [-0.12, 1.0, 2.9, 4.5, 5.7], "log10_prefactor": 13.3}, {"step": "Ti(Cp)* → Ti(cyclo[CCHCHCHCH])* + H*", "times": "5", "rev-vdW-DF2": [-0.74, 0.77, 5.8, 6.9, 7.7], "r²SCAN+rVV10": [-0.78, 0.84, 5.1, 6.4, 7.3], "optB88-vdW": [-0.58, 0.88, 4.6, 6.0, 6.9], "RPBE": [-0.17, 1.09, 2.4, 4.2, 5.4], "bonds_at_the_saddle": "C–H 1.52 Å", "log10_prefactor": 13.7}, {"step": "Ti(cyclo[CCHCHCHCH])* → Ti* + cyclo[CCHCHCHCH]*", "times": "5", "rev-vdW-DF2": [0.32, 0.75, 4.6, 5.9, 6.9], "r²SCAN+rVV10": [0.43, 0.9, 3.0, 4.6, 5.8], "optB88-vdW": [0.36, 0.74, 4.7, 6.1, 7.1], "RPBE": [0.55, 0.95, 2.5, 4.3, 5.5], "bonds_at_the_saddle": "Ti–C 3.96 Å", "log10_prefactor": 12.6}, {"step": "cyclo[CCHCHCHCH]* → cyclo[CCCHCHCH]* + H*", "times": "10", "rev-vdW-DF2": [-1.62, 0.3, 10.9, 11.2, 11.5], "r²SCAN+rVV10": [-1.73, 0.31, 10.7, 11.1, 11.4], "optB88-vdW": [-1.61, 0.34, 10.4, 10.8, 11.1], "RPBE": [-1.49, 0.37, 10.1, 10.6, 10.9], "bonds_at_the_saddle": "C–H 1.44 Å", "log10_prefactor": 13.8}, {"step": "cyclo[CCCHCHCH]* → cyclo[CCCCHCH]* + H*", "times": "10", "rev-vdW-DF2": [-0.99, 1.29, 0.8, 2.9, 4.4], "r²SCAN+rVV10": [-1.05, 1.36, 0.0, 2.2, 3.8], "optB88-vdW": [-0.93, 1.37, -0.1, 2.2, 3.8], "RPBE": [-0.78, 1.44, -0.9, 1.5, 3.3], "bonds_at_the_saddle": "C–H 1.68 Å", "log10_prefactor": 14.2}, {"step": "CH3* → CH2* + H*", "times": "5", "rev-vdW-DF2": [-0.64, 1.09, 3.4, 5.2, 6.5], "r²SCAN+rVV10": [-0.66, 1.12, 3.1, 4.9, 6.2], "optB88-vdW": [-0.59, 1.14, 2.8, 4.7, 6.1], "RPBE": [-0.45, 1.13, 2.9, 4.8, 6.1], "bonds_at_the_saddle": "C–H 1.54 Å", "log10_prefactor": 14.8}, {"step": "CH2* → CH* + H*", "times": "10", "rev-vdW-DF2": [-0.99, 0.52, 7.9, 8.8, 9.3], "r²SCAN+rVV10": [-1.1, 0.53, 7.8, 8.6, 9.2], "optB88-vdW": [-1.02, 0.53, 7.8, 8.7, 9.3], "RPBE": [-1.0, 0.49, 8.2, 9.0, 9.6], "bonds_at_the_saddle": "C–H 1.58 Å", "log10_prefactor": 13.3}, {"step": "2 CH* → C2H2*", "times": "5", "rev-vdW-DF2": [-0.47, 1.39, -2.3, 0.3, 2.1], "r²SCAN+rVV10": [-0.4, 1.49, -3.4, -0.6, 1.3], "optB88-vdW": [-0.41, 1.38, -2.3, 0.3, 2.2], "RPBE": [-0.48, 1.34, -1.8, 0.7, 2.5], "bonds_at_the_saddle": "C–C 2.36 Å", "log10_prefactor": 12.5}, {"step": "Ti* → Ti(s)", "times": "5", "reaction_energy_eV": {"rev-vdW-DF2": 0.0, "r²SCAN+rVV10": -0.03, "optB88-vdW": -0.03, "RPBE": 0.03}}, {"step": "Ti(s) + Si* → TiSi(s)", "times": "5", "reaction_energy_eV": {"rev-vdW-DF2": -1.29, "r²SCAN+rVV10": -1.45, "optB88-vdW": -1.22, "RPBE": -1.39}}, {"step": "5/2 TiSi(s) → 1/2 Ti5Si3(s) + Si*", "times": "2", "reaction_energy_eV": {"rev-vdW-DF2": 0.51, "r²SCAN+rVV10": 0.6, "optB88-vdW": 0.47, "RPBE": 0.6}}]}, {"dose": "SiH3CH3", "sum": "10 cyclo[CCCCHCH]* + 3 SiH3CH3(g) + 5 C2H2* + 50 H* → 10 CpH(g) + 13/2 C2H4(g) + 6 H2(g) + 3 Si*", "steps": [{"step": "SiH3CH3(g) → SiH3CH3*", "times": "3", "rev-vdW-DF2": [-2.5, 0.0, 5.1, 5.0, 5.0], "r²SCAN+rVV10": [-2.66, 0.0, 5.1, 5.0, 5.0], "optB88-vdW": [-2.37, 0.0, 5.1, 5.0, 5.0], "RPBE": [-1.66, 0.0, 5.1, 5.0, 5.0]}, {"step": "SiH3CH3* → SiH2CH3* + H*", "times": "3", "rev-vdW-DF2": [-1.05, 0.43, 9.0, 9.7, 10.3], "r²SCAN+rVV10": [-1.11, 0.49, 8.3, 9.2, 9.8], "optB88-vdW": [-1.03, 0.43, 8.9, 9.7, 10.2], "RPBE": [-0.86, 0.49, 8.2, 9.1, 9.7], "bonds_at_the_saddle": "Si–H 2.81 Å", "log10_prefactor": 13.5}, {"step": "SiH2CH3* → SiHCH3* + H*", "times": "3", "rev-vdW-DF2": [-0.54, 0.66, 6.1, 7.3, 8.1], "r²SCAN+rVV10": [-0.56, 0.78, 4.9, 6.3, 7.2], "optB88-vdW": [-0.52, 0.69, 5.9, 7.1, 8.0], "RPBE": [0.83, 4.3, 5.8, 6.9], "bonds_at_the_saddle": "Si–H 1.97 Å", "log10_prefactor": 13.1}, {"step": "SiHCH3* → SiCH3* + H*", "times": "3", "rev-vdW-DF2": [-0.84, 0.35, 10.8, 11.4, 11.8], "r²SCAN+rVV10": [-0.88, 0.35, 10.8, 11.4, 11.9], "optB88-vdW": [-0.8, 0.38, 10.4, 11.1, 11.6], "RPBE": [-0.77, 0.2, 12.4, 12.7, 13.0], "bonds_at_the_saddle": "Si–H 2.14 Å", "log10_prefactor": 14.5}, {"step": "SiCH3* → CH3* + Si*", "times": "3", "rev-vdW-DF2": [-0.57, 1.09, 2.1, 4.1, 5.5], "r²SCAN+rVV10": [-0.6, 1.15, 1.5, 3.6, 5.1], "optB88-vdW": [-0.54, 1.03, 2.8, 4.7, 6.0], "RPBE": [-0.33, 1.07, 2.4, 4.3, 5.7], "bonds_at_the_saddle": "C–Si 2.85 Å", "log10_prefactor": 13.7}, {"step": "C2H2* → 2 CH*", "times": "5", "rev-vdW-DF2": [0.47, 1.85, -5.4, -2.0, 0.3], "r²SCAN+rVV10": [0.4, 1.89, -5.7, -2.3, 0.1], "optB88-vdW": [0.41, 1.79, -4.7, -1.5, 0.8], "RPBE": [0.48, 1.82, -5.0, -1.7, 0.6], "bonds_at_the_saddle": "C–C 2.36 Å", "log10_prefactor": 14.3}, {"step": "CH3* → CH2* + H*", "times": "3", "values": "as above"}, {"step": "cyclo[CCCCHCH]* + H* → cyclo[CCCHCHCH]*", "times": "10", "rev-vdW-DF2": [0.99, 2.27, -10.6, -6.4, -3.4], "r²SCAN+rVV10": [1.05, 2.41, -12.0, -7.6, -4.5], "optB88-vdW": [0.93, 2.3, -10.9, -6.6, -3.6], "RPBE": [0.78, 2.22, -10.0, -5.9, -3.0], "bonds_at_the_saddle": "C–H 1.68 Å", "log10_prefactor": 13.6}, {"step": "cyclo[CCCHCHCH]* + H* → cyclo[CCHCHCHCH]*", "times": "10", "rev-vdW-DF2": [1.62, 1.91, -6.7, -3.2, -0.8], "r²SCAN+rVV10": [1.73, 2.04, -8.1, -4.3, -1.7], "optB88-vdW": [1.61, 1.95, -7.1, -3.6, -1.0], "RPBE": [1.49, 1.86, -6.1, -2.7, -0.3], "bonds_at_the_saddle": "C–H 1.44 Å", "log10_prefactor": 13.6}, {"step": "CH* + H* → CH2*", "times": "10", "rev-vdW-DF2": [0.99, 1.51, -3.1, -0.3, 1.7], "r²SCAN+rVV10": [1.1, 1.64, -4.4, -1.4, 0.8], "optB88-vdW": [1.02, 1.55, -3.5, -0.6, 1.4], "RPBE": [1.0, 1.49, -2.8, 0.0, 1.9], "bonds_at_the_saddle": "C–H 1.58 Å", "log10_prefactor": 13.0}, {"step": "2 CH2* → C2H4*", "times": "13/2", "rev-vdW-DF2": [0.51, 1.75, -7.0, -3.7, -1.3], "r²SCAN+rVV10": [0.52, 1.85, -8.0, -4.5, -2.1], "optB88-vdW": [0.42, 1.67, -6.2, -3.0, -0.8], "RPBE": [0.17, 1.54, -4.8, -1.8, 0.2], "bonds_at_the_saddle": "C–C 2.28 Å", "log10_prefactor": 11.7}, {"step": "C2H4* → C2H4(g)", "times": "13/2", "rev-vdW-DF2": [1.95, 1.95, -3.6, 0.0, 2.5], "r²SCAN+rVV10": [2.11, 2.11, -5.4, -1.5, 1.2], "optB88-vdW": [1.86, 1.86, -2.7, 0.7, 3.1], "RPBE": [1.07, 1.07, 5.8, 7.7, 9.1], "log10_prefactor": 17.1}, {"step": "2 H* → H2*", "times": "6", "rev-vdW-DF2": [2.3, 2.41, -12.1, -7.6, -4.4], "r²SCAN+rVV10": [2.49, 2.59, -14.1, -9.2, -5.8], "optB88-vdW": [2.28, 2.4, -12.1, -7.5, -4.4], "RPBE": [2.16, 2.29, -10.9, -6.5, -3.5], "bonds_at_the_saddle": "H–H 0.84 Å", "log10_prefactor": 13.6}, {"step": "H2* → H2(g)", "times": "6", "rev-vdW-DF2": [0.38, 0.38, 10.9, 11.4, 11.8], "r²SCAN+rVV10": [0.42, 0.42, 10.5, 11.1, 11.5], "optB88-vdW": [0.36, 0.36, 11.2, 11.7, 12.0], "RPBE": [0.17, 0.17, 13.0, 13.1, 13.1], "log10_prefactor": 14.8}, {"step": "Ti(Cp)* → Ti* + (Cp)*", "times": "10", "rev-vdW-DF2": [0.49, 1.3, -0.8, 1.5, 3.2], "r²SCAN+rVV10": [0.65, 1.46, -2.5, 0.1, 1.9], "optB88-vdW": [0.61, 1.35, -1.3, 1.1, 2.8], "RPBE": [1.07, 1.82, -6.3, -3.1, -0.8], "bonds_at_the_saddle": "Ti–C 3.25 Å", "log10_prefactor": 12.9}, {"step": "(Cp)* + H* → CpH*", "times": "10", "rev-vdW-DF2": [1.38, 1.88, -6.7, -3.3, -0.8], "r²SCAN+rVV10": [1.42, 2.0, -8.0, -4.3, -1.7], "optB88-vdW": [1.42, 1.95, -7.5, -3.9, -1.4], "RPBE": [1.39, 1.88, -6.8, -3.3, -0.9], "bonds_at_the_saddle": "C–H 1.45 Å", "log10_prefactor": 13.3}, {"step": "CpH* → CpH(g)", "times": "10", "rev-vdW-DF2": [2.26, 2.26, -5.9, -1.8, 1.1], "r²SCAN+rVV10": [2.37, 2.37, -7.2, -2.8, 0.2], "optB88-vdW": [2.1, 2.1, -4.2, -0.4, 2.3], "RPBE": [0.77, 0.77, 9.9, 11.3, 12.2], "log10_prefactor": 18.1}, {"step": "Ti* + cyclo[CCHCHCHCH]* → Ti(cyclo[CCHCHCHCH])*", "times": "10", "rev-vdW-DF2": [-0.32, 0.43, 7.9, 8.7, 9.2], "r²SCAN+rVV10": [-0.43, 0.47, 7.4, 8.3, 8.9], "optB88-vdW": [-0.36, 0.38, 8.4, 9.1, 9.6], "RPBE": [-0.55, 0.39, 8.3, 9.0, 9.6], "bonds_at_the_saddle": "Ti–C 3.96 Å", "log10_prefactor": 12.5}, {"step": "Ti(cyclo[CCHCHCHCH])* + H* → Ti(Cp)*", "times": "10", "rev-vdW-DF2": [0.74, 1.51, -2.7, 0.2, 2.2], "r²SCAN+rVV10": [0.78, 1.62, -3.8, -0.8, 1.4], "optB88-vdW": [0.58, 1.46, -2.1, 0.6, 2.5], "RPBE": [0.17, 1.25, 0.1, 2.4, 4.1], "bonds_at_the_saddle": "C–H 1.52 Å", "log10_prefactor": 13.5}]}]}, "competing_reactions": {"fastest_steps_of_each_reactant_and_ligand": {"Ti(CH3)2Cp2*": [{"step": "Ti(CH3)2Cp2* → Ti(CH2)(CH3)Cp2* + H*", "values": "as above"}, {"step": "Ti(CH3)2Cp2* → Ti(cyclo[CCHCHCHCH])(CH3)2(Cp)* + H*", "rev-vdW-DF2": [-1.57, 0.46, 8.7, 9.4, 9.9], "r²SCAN+rVV10": [-1.55, 0.54, 7.9, 8.7, 9.3], "optB88-vdW": [-1.44, 0.47, 8.6, 9.3, 9.8], "RPBE": [-0.82, 0.74, 5.7, 6.9, 7.8], "bonds_at_the_saddle": "C–H 1.72 Å", "log10_prefactor": 13.4}, {"step": "Ti(CH3)2Cp2* → Ti(CH3)2(Cp)* + (Cp)*", "note": "Its top isn't a converged saddle, but is held where a learned potential's was.", "rev-vdW-DF2": [-2.51, 8.4, 9.2, 9.7], "r²SCAN+rVV10": [-2.44, 0.42, 8.6, 9.3, 9.8], "optB88-vdW": [-2.22, 0.42, 8.6, 9.4, 9.9], "RPBE": [-1.46, 8.4, 9.2, 9.7], "log10_prefactor": 13.1}, {"step": "Ti(CH3)2Cp2* → Ti(CH3)2Cp2(g)", "rev-vdW-DF2": [1.81, 1.81, -1.1, 2.2, 4.6], "r²SCAN+rVV10": [1.92, 1.92, -2.3, 1.3, 3.7], "optB88-vdW": [1.82, 1.82, -1.2, 2.2, 4.5], "RPBE": [0.14, 0.14, 13.0, 13.1, 13.1], "log10_prefactor": 18.2}], "SiH3CH3*": [{"step": "SiH3CH3* → SiH2CH3* + H*", "values": "as above"}, {"step": "SiH3CH3* → SiH3* + CH3*", "rev-vdW-DF2": [-0.6, 1.16, 1.1, 3.2, 4.7], "r²SCAN+rVV10": [-0.6, 1.26, 0.1, 2.3, 4.0], "optB88-vdW": [-0.57, 1.12, 1.5, 3.6, 5.0], "RPBE": [-0.27, 1.29, -0.2, 2.1, 3.8], "bonds_at_the_saddle": "C–Si 3.13 Å", "log10_prefactor": 13.4}, {"step": "SiH3CH3* → SiH3CH3(g)", "rev-vdW-DF2": [2.5, 2.5, -9.1, -4.6, -1.4], "r²SCAN+rVV10": [2.66, 2.66, -10.9, -6.0, -2.6], "optB88-vdW": [2.37, 2.37, -7.8, -3.5, -0.5], "RPBE": [1.66, 1.66, -0.2, 2.8, 4.9], "log10_prefactor": 17.4}], "CH3*": [{"step": "CH3* → CH2* + H*", "values": "as above"}, {"step": "CH3* → CH3(g)", "rev-vdW-DF2": [3.22, 3.22, -16.3, -10.5, -6.4], "r²SCAN+rVV10": [3.15, 3.15, -15.5, -9.9, -5.9], "optB88-vdW": [3.12, 3.12, -15.3, -9.7, -5.7], "RPBE": [2.5, 2.5, -8.7, -4.2, -1.1], "log10_prefactor": 17.8}], "(Cp)*": [{"step": "(Cp)* → cyclo[CCHCHCHCH]* + H*", "rev-vdW-DF2": [-0.9, 0.76, 6.1, 7.3, 8.1], "r²SCAN+rVV10": [-1.01, 0.78, 5.9, 7.1, 8.0], "optB88-vdW": [-0.83, 0.82, 5.4, 6.8, 7.7], "RPBE": [-0.69, 0.85, 5.1, 6.5, 7.4], "bonds_at_the_saddle": "C–H 1.53 Å", "log10_prefactor": 14.0}]}, "the_precursor_alone": {"about": "One dose and purge of the precursor on the clean face at 400 °C, in rev-vdW-DF2's simulation.", "gases_given_off_less_taken_up_per_nm2": {"H2(g)": 3.4, "Ti(CH3)2Cp2(g)": -0.81}, "left_on_each_nm2": {"cyclo[CCCCHCH]*": 1.6, "C*": 0.82, "Ti*": 0.81, "C2H2*": 0.39}, "one_of_its_routes": "Ti(CH3)2Cp2(g) → Ti* + 2 cyclo[CCCCHCH]* + 5 H2(g) + C2H2*", "steps": [{"step": "Ti(CH3)2Cp2(g) → Ti(CH3)2Cp2*", "values": "as above"}, {"step": "Ti(CH3)2Cp2* → Ti(CH3)2(Cp)* + (Cp)*", "values": "as above"}, {"step": "Ti(CH3)2(Cp)* → Ti(CH3)(Cp)* + CH3*", "rev-vdW-DF2": [-0.91, 0.41, 7.9, 8.6, 9.2], "r²SCAN+rVV10": [-0.93, 0.49, 7.1, 8.0, 8.6], "optB88-vdW": [-0.85, 7.6, 8.4, 9.0], "RPBE": [-0.77, 0.49, 7.0, 7.9, 8.6], "bonds_at_the_saddle": "Ti–C 2.78 Å", "log10_prefactor": 12.3}, {"step": "Ti(CH3)(Cp)* → Ti(Cp)* + CH3*", "rev-vdW-DF2": [-0.81, 0.61, 6.2, 7.5, 8.4], "r²SCAN+rVV10": [-0.83, 0.68, 5.4, 6.9, 7.9], "optB88-vdW": [-0.84, 0.6, 6.4, 7.6, 8.5], "RPBE": [-1.29, 0.27, 9.9, 10.5, 11.0], "bonds_at_the_saddle": "Ti–C 2.62 Å", "log10_prefactor": 12.9}, {"step": "Ti(Cp)* → Ti(cyclo[CCHCHCHCH])* + H*", "values": "as above"}, {"step": "Ti(cyclo[CCHCHCHCH])* → Ti* + cyclo[CCHCHCHCH]*", "values": "as above"}, {"step": "(Cp)* → cyclo[CCHCHCHCH]* + H*", "values": "as above"}, {"step": "cyclo[CCHCHCHCH]* → cyclo[CCCHCHCH]* + H*", "times": "2", "values": "as above"}, {"step": "cyclo[CCCHCHCH]* → cyclo[CCCCHCH]* + H*", "times": "2", "values": "as above"}, {"step": "CH3* → CH2* + H*", "times": "2", "values": "as above"}, {"step": "CH2* → CH* + H*", "times": "2", "values": "as above"}, {"step": "2 CH* → C2H2*", "values": "as above"}, {"step": "2 H* → H2*", "times": "5", "values": "as above"}, {"step": "H2* → H2(g)", "times": "5", "values": "as above"}]}, "by_thermodynamics": {"about": "Each reactant's most favourable overall reaction by itself or with the film, whatever its rate, among the calculated solids and this network's gases, by rev-vdW-DF2's free energy at 300 °C.", "Ti(CH3)2Cp2": {"reaction": "76/5 Ti5Si3(s) + Ti(CH3)2Cp2(g) → 57/5 Ti5Si4(s) + 8 TiH2(s) + 12 TiC(s)", "electronic energy, and free energy at 200, 300 and 400 °C with each gas at 1 bar, in eV": {"rev-vdW-DF2": [-22.35, -21.2, -20.69, -20.15], "r²SCAN+rVV10": [-23.09, -21.93, -21.42, -20.89], "optB88-vdW": [-23.26, -22.11, -21.6, -21.06], "RPBE": [-13.84, -12.68, -12.17, -11.64]}, "agreement": "The functionals agree on the sign at 300 °C, where they differ by up to 9.43 eV, or 50% of its mean size."}, "SiH3CH3": {"reaction": "21/5 Ti5Si3(s) + SiH3CH3(g) → 17/5 Ti5Si4(s) + 3 TiH2(s) + TiC(s)", "electronic energy, and free energy at 200, 300 and 400 °C with each gas at 1 bar, in eV": {"rev-vdW-DF2": [-4.46, -3.33, -3.07, -2.8], "r²SCAN+rVV10": [-4.53, -3.4, -3.13, -2.86], "optB88-vdW": [-4.53, -3.4, -3.14, -2.87], "RPBE": [-2.4, -1.27, -1.0, -0.74]}, "agreement": "The functionals agree on the sign at 300 °C, where they differ by up to 2.14 eV, or 83% of its mean size."}}, "decomposition_in_the_gas": {"method": "Single points in Gaussian bases in our DFT code, on PBE0-D3(BJ) structures, for the single steps that a search with the learned potential OrbMol-v2 found likeliest. Saddles have transition-state theory's rates, and bonds that break without one a ceiling, from rejoining at every collision. The rates are for 10 Pa of the vapour in 100 Pa of N2, and are forward ones alone, so less is lost where the products rejoin. Surfaces, chains and routes of several steps aren't counted, and can be far faster. Against 5 measured rates of silanes' and aluminium alkyls' eliminations at high pressure, the rates were off by a mean factor of 18.1 in ωB97M-V, 19.8 in PBE0-D3(BJ) and 86.0 in r²SCAN-D4. As free-energy barriers, in ωB97M-V, 8 differences between them of over 0.2 eV (0.68 on average) were 29% off, and 100% had the right sign. So ωB97M-V missed our pass mark (tenfold, with differences under 50% off and 85% right in sign). No transition metal's rate was checked, nor the slowing at low pressure. These rates aren't in the simulation.", "Ti(CH3)2Cp2": {"fastest_at_400_°C": "Ti(CH3)2Cp2 → Ti(CH3)Cp2 + CH3", "log10 of a ceiling on the calculated channels' forward rate per second at 200, 300 and 400 °C": {"ωB97M-V": [1.0, 4.1, 6.0], "PBE0-D3(BJ)": [1.0, 4.1, 6.0], "r²SCAN-D4": [0.5, 3.6, 5.8], "ωB97M(2)": [-0.6, 2.1, 4.5], "CCSD(T)": [-0.4, 2.2, 4.4]}}, "SiH3CH3": {"fastest_at_400_°C": "SiH3CH3 → SiHCH3 + H2", "doubts": ["This molecule is one of the check's. At 915 °C and high pressure, ωB97M-V's rate for single molecules is 1.8 times too slow."], "log10 of the calculated channels' forward rate per second at 200, 300 and 400 °C": {"ωB97M-V": [-14.1, -9.2, -5.7], "PBE0-D3(BJ)": [-12.9, -8.2, -4.9], "r²SCAN-D4": [-12.6, -7.9, -4.7], "ωB97M(2)": [-15.1, -10.0, -6.4], "CCSD(T)": [-14.6, -9.5, -6.0]}}}}, "simulated_growth": {"about": "Simulated every 25 °C. Growth is the metal's atoms a nm² in the last cycle, and counts from 0.15. It's unlimited, as in chemical vapour deposition, if it's over 30 or if a dose of the precursor by itself still deposits over a quarter as much after 200 to 1,900 s of it, on the shared steps, which lack any traps or routes that this cycle's add. That deposit may then still be changing, by tenfold or more. What one reactant deposits otherwise is named at about that share, and etching is a net loss of the metal. Such rates assume an endless supply of gas. Self-limited growth needn't be saturated, since the cycle may clear the residues that stop a reactant by itself. A window is where growth is self-limited, the metal's share of the deposit is within 9 at.% of the film's, the precursor doesn't go on depositing with its residues, and no foreign solid is named. One is named only if it's favoured at the end of every dose (in unlimited growth, of the precursor's), among the elements and the incomplete set of compounds, nearly all binary, that were calculated. The face also has to hold over one atom a nm² of each of its foreign elements, even if only in whole ligands, so a solid may be favoured within a window too. Of several, the one that gains most for each of its atoms is named, though another may be more stable. All four functionals put every checked deposition from a halide, a carbonyl or RuO4 too far uphill, by about half of its enthalpy's mean size, so a lack of growth, or etching, may be false even where they agree.", "doubt": "The precursor's carbon has no sink in the model's main runs, so any that stays shuts the face, and limits the growth by assumption. A lack of deposition by the precursor alone, or a window's upper end, is therefore no sign that it's stable. In the other limit, if its carbon can also become graphite with no barrier, which may be too easy, the precursor alone still stops up to 650 °C in rev-vdW-DF2. Other residues, or fragments that don't reach bare C, can still shut the face, so that is no sign of stability either. Near or below the simulated amounts of C*, DFT's layers rebuild the face or react, so their saturation is unsure, and a real face may go on reacting.", "rev-vdW-DF2": {"°C": [100, 150, 200, 250, 300, 350, 400], "Ti in a cycle": [0, 0, 0, 0, 0, 0, 0], "Si in a cycle": [0, 0, 0, 0, 0, 0], "Ti from the precursor alone, with no sink for its carbon": [0, 0, 0, 0, 0, 0, 0], "Ti from the precursor alone, if its residues can form solids, and its carbon graphite, with no barrier": [0, 0, 0, 0, 0, 0, 0], "still_changing_in_the_last_cycle": "250 °C", "C left in broken ligands by its first dose": [9.3, 9.4, 9.4, 9.1, 9.2, 10, 9.8]}, "r²SCAN+rVV10": {"°C": [100, 150, 200, 250, 300, 350, 400], "Ti in a cycle": [0, 0, 0, 0.0089, 0, 0, 0], "Si in a cycle": [0, 0, 0, 0, 0, 0], "Ti from the precursor alone, with no sink for its carbon": [0, 0, 0, 0, 0, 0, 0], "Ti from the precursor alone, if its residues can form solids, and its carbon graphite, with no barrier": [0, 0, 0, 0, 0, 0, 0], "still_changing_in_the_last_cycle": "250 and 300 °C", "C left in broken ligands by its first dose": [9.0, 9.5, 9.6, 9.2, 9.1, 9.5, 10], "at_400_°C_where_the_cycles_give_no_growth": {"left_on_each_nm2": {"C*": 2.5, "cyclo[CCCCHCH]*": 1.7}}}, "optB88-vdW": {"outcomes": {"50 to 225 °C": "no growth of Ti5Si3, with solid TiC favoured", "250 to 650 °C": "no growth of Ti5Si3, with solid SiC favoured"}, "°C": [100, 150, 200, 250, 300, 350, 400], "Ti in a cycle": [0, 0, 0, 0, 0, 0, 0], "Si in a cycle": [0, 0, 0.0061, 0, 0, 0], "Ti from the precursor alone, with no sink for its carbon": [0, 0, 0, 0, 0, 0, 0], "Ti from the precursor alone, if its residues can form solids, and its carbon graphite, with no barrier": [0, 0, 0, 0, 0, 0, 0], "still_changing_in_the_last_cycle": "225 to 275 °C", "C left in broken ligands by its first dose": [9.3, 9.4, 9.4, 9.2, 9.6, 11, 10], "at_400_°C_where_the_cycles_give_no_growth": {"left_on_each_nm2": {"C*": 3.5}}}, "RPBE": {"outcomes": {"50 to 250 °C": "no growth of Ti5Si3", "275 to 650 °C": "no growth of Ti5Si3, with solid SiC favoured"}, "°C": [100, 150, 200, 250, 300, 350, 400], "Ti in a cycle": [0, 0, 0, 0, 0, 0, 0], "Si in a cycle": [0, 0, 0.0058, 0, 0, 0], "Ti from the precursor alone, with no sink for its carbon": [0, 0, 0, 0, 0, 0, 0], "Ti from the precursor alone, if its residues can form solids, and its carbon graphite, with no barrier": [0, 0, 0, 0, 0, 0, 0], "still_changing_in_the_last_cycle": "250 °C", "C left in broken ligands by its first dose": [0, 0.0052, 0.011, 0.02, 0.034, 0.052, 0.079], "at_400_°C_where_the_cycles_give_no_growth": {"left_on_each_nm2": {"H*": 1.7}}}, "rev-vdW-DF2, if every adsorbate crowds every other": {"50 to 425 °C": "no growth of Ti5Si3, with solid TiC favoured", "450 to 650 °C": "no growth of Ti5Si3, with solid SiC favoured"}}, "one_simulated_cycle": {"about": "Cycle 100 of rev-vdW-DF2's simulation at 400 °C, on each nm². Only the largest amounts are given.", "doses": [{"dose": "Ti(CH3)2Cp2", "gases_given_off_less_taken_up": {}, "left_after_its_purge": {"Si*": 17, "C*": 4.3, "H*": 2.1, "cyclo[CCCCHCH]*": 1.4, "C2*": 0.32, "CHCHC*": 0.25}, "change_in_solids": {}}, {"dose": "SiH3CH3", "gases_given_off_less_taken_up": {}, "left_after_its_purge": {"Si*": 17, "C*": 4.3, "H*": 2.1, "cyclo[CCCCHCH]*": 1.4, "C2*": 0.32, "CHCHC*": 0.25}, "change_in_solids": {}}]}, "simulated_window_up_to_400_°C": {"rev-vdW-DF2": "none", "r²SCAN+rVV10": "none", "optB88-vdW": "none", "RPBE": "none", "agreement": "No functional has one.", "rev-vdW-DF2, if every adsorbate crowds every other": "none"}}